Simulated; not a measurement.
{"formula": "AgCuFeF6", "space_group": "C2/c", "property": "Bader charges", "method": {"name": "r²SCAN+U (U = 3 eV on Cu and 2.5 eV on Fe), with Bader's analysis of the density", "program": "our DFT code", "known_error": "In our tests on over 100 crystals, our DFT code's and VASP's mean charges of an element differed by 0.01 e in the median, and by about 0.3 e at most, in perchlorates, where our DFT code's match a calculation with all the electrons."}, "notes": ["A Bader charge is not an oxidation state: in a salt it's usually smaller, and in an alloy it also counts how the atoms share the space.", "Our own script averages the atoms' charges, and gives any maximum of the density on a bond between two like atoms of a non-metal or metalloid to those atoms.", "The remaining notes are on the crystal's structure and ground state.", "In our tests on five chlorides and bromides, the gap in r²SCAN with a U was up to 1.5 eV too narrow. We have tested no fluoride, whose gap may be several eV too narrow.", "r²SCAN+U can choose the wrong magnetic order, or give one to a crystal that really has none.", "Where Cu is beyond divalent, the gap and the moments can be false: r²SCAN with a U gave both to LaCuO₃, whose films are paramagnetic metals (Wang et al., arXiv:2504.07369, 2025).", "With a U, an order of the d orbitals can distort a crystal far more than it really does."], "values": {"mean_charges_e": {"Ag": 0.86, "Cu": 1.45, "Fe": 2.12, "F": -0.74}, "mean_basin_volumes_Å3": {"Ag": 20.0, "Cu": 9.0, "Fe": 7.3, "F": 14.4}}, "structure": {"cell": {"a": 5.205, "b": 9.325, "c": 10.17, "beta": 90.83}, "sites": [["Ag", "4a", 0, 0, 0], ["Cu", "4e", 0, 0.3299, 0.25], ["Fe", "4e", 0, 0.6628, 0.25], ["F", "8f", 0.1365, 0.4906, 0.6454], ["F", "8f", 0.1893, 0.1867, 0.6505], ["F", "8f", 0.1988, 0.1818, 0.1384]], "relaxed_in": "r²SCAN+U (U = 3 eV on Cu and 2.5 eV on Fe)", "starting_structure": "a calculated one from the Alexandria database"}, "ground_state": {"method": "r²SCAN+U", "program": "our DFT code", "energy_above_hull_meV_per_atom": 40, "magnetic_order": "antiferromagnetic"}, "notes_on_the_results": {"notes": ["The remaining notes are on the crystal's structure and ground state.", "The crystal's relaxation began in space group P-31c with 18 atoms in the primitive cell, and didn't keep that symmetry."]}, "run_times": {"this_property": ["Our DFT code, r²SCAN+U single point with Bader charges (36 atoms, 80 k-points, spin-polarised): 66 s on 16 vCPUs (AMD EPYC)."]}}